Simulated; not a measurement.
{"formula": "SrLaMnTiO6", "space_group": "P1", "property": "band gap", "method": {"name": "HSE06, without phonons or spin–orbit coupling", "program": "dft", "known_error": "In our tests on 44 magnetic insulators of 3d metals, HSE06 missed the measured gap, mostly an edge of absorption, by 0.7 eV on average, and was usually too wide."}, "notes": ["Whether the gap is direct is judged in the zone of the magnetic cell, which is twice as large as the crystal's primitive cell and folds its bands.", "Excitations within a partly filled d shell can absorb light far below this gap.", "The remaining notes are on the crystal's structure and ground state.", "r²SCAN+U can choose the wrong magnetic order, or give one to a crystal that really has none."], "caution": "The crystal's structure or ground state is in some doubt; see the notes after the results.", "values": {"band_gap_eV": 2.74, "gap_type": "indirect", "least_direct_gap_eV": 2.78, "sizes_of_the_largest_moments_within_atomic_spheres_μB": {"Mn": 3.3}}, "structure": {"cell": {"a": 5.51, "b": 5.565, "c": 9.524, "alpha": 74.13, "beta": 74.12, "gamma": 60.84}, "sites": [["Sr", "1a", 0, 0, 0], ["Sr", "1a", 0.48, 0.5223, 0.5074], ["La", "1a", 0.2245, 0.2864, 0.2574], ["La", "1a", 0.7437, 0.7652, 0.7489], ["Mn", "1a", 0.1121, 0.1421, 0.6286], ["Mn", "1a", 0.6139, 0.6399, 0.1277], ["Ti", "1a", 0.3683, 0.3757, 0.8817], ["Ti", "1a", 0.8541, 0.9074, 0.3762], ["O", "1a", 0.0079, 0.5422, 0.4854], ["O", "1a", 0.0327, 0.4214, 0.0088], ["O", "1a", 0.2063, 0.7344, 0.7673], ["O", "1a", 0.1993, 0.8706, 0.2539], ["O", "1a", 0.3062, 0.2161, 0.7406], ["O", "1a", 0.4576, 0.5111, 0.0215], ["O", "1a", 0.4634, 0.987, 0.4959], ["O", "1a", 0.5641, 0.9666, 0.9779], ["O", "1a", 0.6622, 0.3074, 0.2726], ["O", "1a", 0.7587, 0.3141, 0.7579], ["O", "1a", 0.7765, 0.7592, 0.2369], ["O", "1a", 0.923, 0.0478, 0.5225]], "relaxed_in": "r²SCAN+U (U = 1.7 eV on Mn and 1.4 eV on Ti)", "starting_structure": "a calculated one from the Alexandria database"}, "ground_state": {"method": "r²SCAN+U", "program": "dft", "energy_above_hull_meV_per_atom": 22, "band_gap_eV": 1.3, "magnetic_order": "antiferromagnetic"}, "notes_on_the_results": {"notes": ["The remaining notes are on the crystal's structure and ground state.", "Another structure of this formula, one from the Materials Project in space group P2/c, lies 12 meV per atom below the crystal."]}, "run_times": {"this_property": ["HSE06 single point with band energies (40 atoms, 16 k-points, bands at 3 k-points, spin-polarised): 3.0 min on 32 vCPUs (AMD EPYC)."]}}